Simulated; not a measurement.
{"property": "binding of a point defect to a dislocation", "host": "AlSb", "host_structure": "zinc-blende", "dislocation": "90° Shockley partial", "burgers_vector": "1/6⟨112⟩, 2.52 Å long", "line": "⟨110⟩", "glide_plane": "{111}", "core": "Sb core", "form": "glide set, with the double-period reconstruction", "defect": "Mn in place of Al", "series": ["Substitutes for Al, and its vacancy, at the 90° Shockley partial (Sb core; double period) in AlSb, by defect", "Mn in place of Al at the dislocations of AlSb, by dislocation"], "definition": "The defect's energy in the perfect crystal less that at its best place found at the core, each over the same cell without it, so that a positive value means attraction. The defect is defined by the atoms added and removed, and may take any shape. The main value has the Fermi level 40% of the way up each method's own gap, which is about as near to the middle as the clean cores stay neutral in both r²SCAN and HSE06, and on each side the charge that HSE06 makes stable there, among those found. The cores' own bands keep their filling.", "cell": "A periodic cell of 576 atoms, 17.5 Å long along the line, has two straight dislocations of opposite sign, joined by a ribbon of intrinsic stacking fault. Each lies 21 Å from the nearest other, and the cell was strained to cancel its mean stress, except along the line. The two cores are chemically unlike, and can carry opposite charges, which shifts each one's electrostatic potential. One dislocation takes the defect.", "method": "Plane-wave PAW DFT in our DFT code, at 0 K, with no vibrations or spin–orbit coupling. Every run has a cutoff of 330 eV (the middle of its fade, and below the program's default for many elements), with our DFT code's larger frozen core for Sb, and Gaussian smearing of 0.01 eV. r²SCAN relaxed the structures, at its own lattice. The values in HSE06 and a dielectric-dependent r²SCAN hybrid (9.7% exact exchange, which is 1/ε∞ in r²SCAN) are single points on those. Each supercell's energy follows our DFT code's search for lower electronic states, magnetic ones included. The reference is a perfect supercell of 576 atoms with the same length along the line. Forces are under 0.02 eV/Å, at the k-point (¼, ¼, ¼). Charged cells have Kumagai and Oba's correction, with r²SCAN's static permittivity (a mean of 11.6), and the two cells are aligned by the potential at the atoms farthest from the cores. A charge counts only where our own test finds its carriers bound to the defect, and not spread through the cell or along a core. A carrier that only a hybrid's own relaxation would trap is missed.", "search": "At the core the learned potential PET-OMat made 65 relaxations, from unlike sites and from random leaps. At each charge of the main search another learned potential relaxed 45 starts. DFT relaxed 16 structures: the lowest of those and some sites picked for their strain or bonding, and at other charges its own lowest. The perfect crystal was searched likewise, with 6 in DFT.", "known_errors": "This kind of calculation missed its small check against measurements. In Si, r²SCAN binds neutral O 44% and neutral B 90% more strongly than measured, and neutral Au 53% more weakly, though measurements average over sites. A weaker check of sites, mostly against images of nitride alloys, passed with 9 of 10: in eight cases in GaN, AlN and diamond (four from one experiment) r²SCAN puts the solute on the observed side of the core, as its size alone would, and in GaN it picks the dislocation that gathers more Al, but not the one that gathers more Mg. Binding energies in other hosts, and the charge levels, are unchecked. In 15 repeats, a cell with 1.8 times the atoms changed r²SCAN's binding by 0.025 eV (3%) on average, and by up to 0.08 eV (20%) for a charged dopant in GaAs. In 5, a longer line changed it by 0.016 eV (1%) on average. In 29 random cases, two searches from different seeds, one twice as wide and neither with exchanges of atoms, gave main values within 0.05 eV in 25. For a vacancy and an interstitial in SiC they differed by 0.6 and 0.7 eV (19 and 66%). In 6 cases the energy at some charge differed by over 0.1 eV, so the other charges and the levels are less sure. On 67 bindings in 14 semiconductors, r²SCAN in VASP differed by 0.024 eV (2%) on average, and at most by 0.18 eV (43%), for Cu in InP. That leaves out five in which VASP ended in another spin state, and those in which it gave no value. In 58 tests of r²SCAN, PBEsol and RPBE on small cells, these settings gave forces within 0.5% of those at 600 eV with the default cores.", "doubts": ["A charged defect's binding here includes the electrostatic potential of a charged line, which depends on the distance to the other core, and in a real crystal on its screening."], "charge": {"at_the_core": -1, "in_the_perfect_crystal": -1}, "binding_energy_eV": {"r²SCAN": 0.67, "HSE06": 0.7, "dielectric-dependent r²SCAN hybrid": 0.69}, "agreement": "All find attraction. They span 0.03 eV, or 4% of their mean size.", "by_charge": {"+2": {"r²SCAN at the core": "not calculated", "r²SCAN in the perfect crystal": "leaves holes in a band"}, "+1": {"r²SCAN at the core": "not calculated", "r²SCAN in the perfect crystal": "4 Sb at 2.69–2.70 Å, 3.0 μB"}, "0": {"r²SCAN at the core": "leaves holes in a band", "r²SCAN in the perfect crystal": "4 Sb at 2.69–2.71 Å, 4.0 μB"}, "−1": {"r²SCAN at the core": "4 Sb at 2.71–2.75 Å, 5.0 μB", "r²SCAN in the perfect crystal": "4 Sb at 2.70 Å, 5.0 μB", "binding_eV": {"r²SCAN": 0.67, "HSE06": 0.7}}, "−2": {"r²SCAN at the core": "4 Sb at 2.70–2.76 Å, 4.0 μB, but not stable while the clean core is neutral, so the core itself may hold these carriers", "r²SCAN in the perfect crystal": "leaves electrons in a band"}, "−3": {"r²SCAN at the core": "4 Sb at 2.72–2.78 Å, 5.0 μB, but not stable while the clean core is neutral, so the core itself may hold these carriers", "r²SCAN in the perfect crystal": "not calculated"}}, "charge_levels": {"about": "Transitions between the charges that count, in eV above the perfect crystal's valence edge, so with no shallow, hydrogen-like ones. HSE06 has only the charges that r²SCAN makes stable, or nearly so, in or near its gap, at the core or in the crystal. The core's are given only within the window in which the clean core stays neutral, as judged by the clean array's bands and by opening a bond to trap two carriers. Here it's narrowed by a deeper trap, which separate runs found by relaxing a guest's charged form without the guest.", "r²SCAN": {"crystal's_gap": 1.52, "in_the_perfect_crystal": {"0/−1": 0.13}, "window": [0.31, 0.63], "at_the_core": "none found", "binding_eV_with_the_Fermi_level_at_the_window's_ends": [0.67, 0.67]}, "HSE06": {"crystal's_gap": 1.79, "in_the_perfect_crystal": {"0/−1": 0.11}, "window": [0.31, 0.85], "at_the_core": "none found", "binding_eV_with_the_Fermi_level_at_the_window's_ends": [0.7, 0.7]}}, "structures_in_r²SCAN": {"about": "Of the main states. Atoms are given in Å from the guest, with z along the line, and at the core y normal to {111}. The crystal's nearest neighbours are 2.68 Å apart. A Löwdin charge depends on its basis, and suits only a comparison of the two places.", "clean_core": {"period_ang": 8.74, "in_8.74_ang_of_line": {"rings_of_3_4_5_or_7_atoms": {"5": 4, "7": 8}, "atoms_without_their_four_usual_neighbours": {"Sb bonded to 3 Al and 1 Sb": 4}}, "shortest_and_longest_bonds_ang": {"Al–Sb": [2.61, 2.79], "Sb–Sb": [2.9, 2.9]}, "least_and_greatest_bond_angle_deg": [95, 133]}, "at_the_core": {"ang_from_the_core's_middle": 0.8, "side": "level with its middle", "clean_site's_Voronoi_volume_percent_over_the_crystal's": 1.9, "clean_site's_neighbours": {"Sb": 4}, "electron's_potential_energy_at_the_clean_site_over_the_far_atoms'_eV": -0.53, "nearest_atoms": "4 Sb at 2.71–2.75 Å", "ang_off_its_site": 0.13, "host_atoms_that_moved_over_0.3_bonds": 0, "Lowdin_charge_e": 1.01, "moment_added_to_the_cell_muB": 5.0, "guest's_Hirshfeld_moment_muB": 4.47, "charge_correction_eV": 0.06, "atoms": ["Mn 0.00 0.00 0.00", "Sb 1.39 -1.15 -2.02", "Sb -2.41 -1.10 -0.63", "Sb 0.84 2.55 -0.48", "Sb 0.16 -1.22 2.47", "Al -0.44 3.39 1.69", "Al -3.67 -0.11 1.46", "Al 0.69 -3.81 1.88", "Sb -3.08 2.54 1.61", "Sb 4.06 -1.18 -0.85", "Al -0.44 3.44 -2.66", "Al -3.42 -0.10 -2.84", "Sb -2.48 -1.22 3.57", "Al 1.66 -0.05 4.29", "Al 0.93 -3.76 -2.56", "Al -2.81 -3.72 -0.57", "Sb 0.96 2.55 3.93", "Al 1.69 -0.05 -4.47"]}, "in_the_perfect_crystal": {"nearest_atoms": "4 Sb at 2.70 Å", "ang_off_its_site": 0.01, "host_atoms_that_moved_over_0.3_bonds": 0, "Lowdin_charge_e": 1.02, "moment_added_to_the_cell_muB": 5.0, "guest's_Hirshfeld_moment_muB": 4.47, "charge_correction_eV": 0.06, "atoms": ["Mn 0.00 0.00 0.00", "Sb 1.28 -0.91 -2.20", "Sb 1.28 -0.90 2.20", "Sb 0.01 2.70 0.01", "Sb -2.55 -0.91 0.00", "Al 0.03 -0.02 -4.36", "Al -1.24 3.58 -2.16", "Al -3.79 -0.02 -2.16", "Al 0.03 -0.02 4.36", "Al -3.79 -0.02 2.17", "Al -1.24 3.58 2.17", "Al -2.54 -3.56 0.00", "Al 2.51 3.58 0.01", "Al 1.28 -3.55 -2.20", "Al 3.78 -0.02 -2.20", "Al 1.28 -3.55 2.21", "Al 3.78 -0.02 2.21"]}}, "run_times": ["r²SCAN relaxation of the host alone in the dipole's cell, with a search for lower electronic states, in our DFT code (576 atoms): 659 s on 32 vCPUs (AMD EPYC).", "a search of a defect's sites and shapes, with the learned potential PET-OMat, 2 runs (576 atoms): 154 to 250 s each on 16 vCPUs (AMD EPYC 9755).", "r²SCAN relaxation of the defect in the dipole's cell, with a search for lower electronic states, in our DFT code, 16 runs (576 atoms): 62 to 124 s each on one H100.", "relaxations with a learned potential, and not DFT, 10 runs (576 atoms): 5 to 14 s each on one shared H100.", "r²SCAN relaxation of the host after the guest has left, in the dipole's cell, with a search for lower electronic states, in our DFT code, 2 runs (576 atoms): 51 to 54 s each on one H100.", "HSE06 single point of the defect in the dipole's cell, with a search for lower electronic states, in our DFT code, 3 runs (576 atoms): 144 to 360 s each on one H100.", "HSE06 single point of the host alone in the dipole's cell, with a search for lower electronic states, in our DFT code (576 atoms): 63 s on one H100.", "r²SCAN relaxation of carriers that the clean core traps, in the dipole's cell, with a search for lower electronic states, in our DFT code, 2 runs (576 atoms): 58 to 95 s each on one H100.", "HSE06 single point of carriers that the clean core traps, in the dipole's cell, with a search for lower electronic states, in our DFT code (576 atoms): 68 s on one H100.", "dielectric-dependent r²SCAN hybrid single point of the defect in the dipole's cell, with a search for lower electronic states, in our DFT code (576 atoms): 147 s on one H100.", "dielectric-dependent r²SCAN hybrid single point of the host alone in the dipole's cell, with a search for lower electronic states, in our DFT code (576 atoms): 90 s on one H100.", "r²SCAN relaxation of the host alone in the perfect supercell, with a search for lower electronic states, in our DFT code (576 atoms): 31 s on one H100.", "r²SCAN relaxation of the defect in the perfect supercell, with a search for lower electronic states, in our DFT code, 6 runs (576 atoms): 64 to 113 s each on one H100.", "HSE06 single point of the defect in the perfect supercell, with a search for lower electronic states, in our DFT code, 3 runs (576 atoms): 91 to 187 s each on one H100.", "HSE06 single point of the host alone in the perfect supercell, with a search for lower electronic states, in our DFT code (576 atoms): 67 s on one H100.", "dielectric-dependent r²SCAN hybrid single point of the defect in the perfect supercell, with a search for lower electronic states, in our DFT code (576 atoms): 164 s on one H100.", "dielectric-dependent r²SCAN hybrid single point of the host alone in the perfect supercell, with a search for lower electronic states, in our DFT code (576 atoms): 93 s on one H100."]}